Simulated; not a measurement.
{"formula": "CsGeBr3", "space_group": "R3m", "property": "the gap and the moments in HISS, a hybrid with two range separations", "method": {"name": "a middle-range hybrid, starting from the crystal as relaxed in r²SCAN+rVV10", "program": "dft", "run_in": "HISS", "in_general": "HISS has exact exchange only at middle range (Lucero et al., 2012). Spin–orbit coupling and zero-point motion are left out. Allowing for those, in our tests it usually beat HSE06 in main-group semiconductors above 1.5 eV (tetrahedral ones mostly within 0.3), copper and silver halides, and wide-gap ionic crystals, though there it stays too narrow. Narrower gaps were too wide, and transition-metal oxides' by up to 3 eV. The DFT code gives the levels and the moments, and our own scripts find the band edges among them.", "caveats": ["The authors of HISS fitted its three parameters partly to the band gaps of a small set of solids, and this crystal may have been among them."]}, "notes": ["The DFT code calculated the crystal as relaxed in r²SCAN+rVV10, with no atom moved, in HISS, which has exact exchange only at middle range, on PBE: at most 36%, where two electrons are 0.8 Å apart, and none where they meet or are far apart."], "structure": {"cell": {"a": 7.827, "c": 9.849}, "sites": [["Cs", "3a", 0, 0, 0], ["Ge", "3a", 0, 0, 0.4767], ["Br", "9b", 0.1606, 0.8394, 0.3423]], "relaxed_in": "r²SCAN+rVV10", "starting_structure": "a calculated one from the Materials Project"}, "values": {"band_gap_by_HISS_in_eV": 1.78, "excess_of_the_least_direct_gap_over_the_band_gap_by_HISS_in_eV": 0}, "notes_on_the_results": {"notes": ["Band gap (HISS): 1.78 eV, direct, at the zone-boundary point k = (0, 0, 1.5). r²SCAN+rVV10's own gap is 1.20 eV, and direct. Here k is in the reciprocal axes of the conventional cell."]}, "run_times": {"this_calculation": ["HISS single point with band energies (5 atoms, 108 k-points, bands at 1 k-point): 21 s on 16 vCPUs (AMD EPYC)."]}}